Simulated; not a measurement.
{"formula": "Li2PdSb", "space_group": "F-43m", "property": "Bader charges", "method": {"name": "r²SCAN, with Bader's analysis of the density", "program": "our DFT code", "known_error": "In our tests on over 100 crystals, our DFT code's and VASP's mean charges of an element differed by 0.01 e in the median, and by about 0.3 e at most, in perchlorates, where our DFT code's match a calculation with all the electrons."}, "notes": ["A Bader charge is not an oxidation state: in a salt it's usually smaller, and in an alloy it also counts how the atoms share the space.", "Our own script averages the atoms' charges, and gives any maximum of the density on a bond between two like atoms of a non-metal or metalloid to those atoms.", "Electrons between the atoms, as in an electride, count as an atom's unless the density has a maximum there.", "The values leave out spin–orbit coupling."], "values": {"mean_charges_e": {"Li": 0.86, "Pd": -0.98, "Sb": -0.74}, "mean_basin_volumes_Å3": {"Li": 3.6, "Pd": 25.3, "Sb": 31.4}}, "structure": {"cell": {"a": 6.343}, "sites": [["Li", "4a", 0, 0, 0], ["Li", "4c", 0.25, 0.25, 0.25], ["Pd", "4b", 0.5, 0.5, 0.5], ["Sb", "4d", 0.75, 0.75, 0.75]], "relaxed_in": "r²SCAN", "starting_structure": "a calculated one from the Materials Project"}, "ground_state": {"method": "r²SCAN", "program": "our DFT code", "energy_above_hull_meV_per_atom": 0, "magnetic_order": "none"}, "run_times": {"this_property": ["Our DFT code, r²SCAN single point with Bader charges (4 atoms, 15×15×15 k-mesh): 8 s on 4 vCPUs (AMD EPYC)."]}}